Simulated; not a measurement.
{"formula": "LiSr2US5", "space_group": "Cmc2_1", "property": "band gap", "method": {"name": "HSE06, without phonons or spin–orbit coupling", "program": "dft", "known_error": "We have no test on such magnets, and in our tests on four magnetic dioxides of actinides HSE06 missed the measured gap by 0.3 eV on average."}, "notes": ["Whether the gap is direct is judged in the zone of the magnetic cell, which is twice as large as the crystal's primitive cell and folds its bands.", "Spin–orbit coupling, which is left out, splits a partly filled f shell, and may change this gap markedly.", "The remaining notes are on the crystal's structure and ground state.", "A partly filled 5f shell has several states in r²SCAN, and a calculation can end in one that is up to 0.1 eV per atom above the lowest, with another gap and another ranking of the magnetic orders.", "The ground state's moments on uranium are the spins alone, without the orbital moments that spin–orbit coupling brings. The real moments on uranium, and their order, may be quite different, or they may vanish.", "r²SCAN puts the filled 5f levels of uranium too high and the empty ones too low, so the real gap may be much wider than r²SCAN's.", "r²SCAN can choose the wrong magnetic order, or give one to a crystal that really has none."], "caution": "The crystal's structure or ground state is in some doubt; see the notes after the results.", "structure": {"cell": {"a": 4.093, "b": 17.034, "c": 12.639}, "sites": [["Li", "4a", 0, 0.0569, 0], ["Sr", "4a", 0, 0.3807, 0.1348], ["Sr", "4a", 0, 0.4084, 0.7724], ["U", "4a", 0, 0.2857, 0.4239], ["S", "4a", 0, 0, 0.6684], ["S", "4a", 0, 0.1355, 0.4453], ["S", "4a", 0, 0.2029, 0.0584], ["S", "4a", 0, 0.2248, 0.7842], ["S", "4a", 0, 0.431, 0.396]], "relaxed_in": "r²SCAN", "starting_structure": "a calculated one from the Alexandria database"}, "values": {"band_gap_eV": 2.04, "gap_type": "indirect", "least_direct_gap_eV": 2.12, "band_gap_with_spin_orbit_eV": null}, "ground_state": {"method": "r²SCAN", "program": "dft", "energy_above_hull_meV_per_atom": 30, "band_gap_eV": 1.1, "band_gap_with_spin_orbit_eV": 0.86, "magnetic_order": "antiferromagnetic"}, "notes_on_the_results": {"notes": ["HSE06 with spin–orbit coupling isn't set up here for magnets. The change that the coupling makes in r²SCAN would leave a gap of 1.80 eV, but what it does to this partly filled shell there needn't hold in HSE06.", "The remaining notes are on the crystal's structure and ground state.", "The ground state's band edges weren't searched for again with spin–orbit coupling, so its gap with that may be too wide."]}, "run_times": {"this_property": ["HSE06 single point with band energies, 2 runs (36 atoms, 8 k-points, bands at 4 k-points, spin-polarised): 15 to 16 min each on 32 vCPUs (Intel Xeon).", "PBEsol+U single point, 2 runs (36 atoms, 4 k-points, spin-polarised): 49 to 79 s each on 4 vCPUs (Intel Xeon).", "PBEsol+U search for the lowest filling of the orbitals (36 atoms, 4 k-points, spin-polarised, light settings): 50 s on 4 vCPUs (Intel Xeon).", "Together these used 16 vCPU-hours."]}}